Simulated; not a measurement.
{"material": "amorphous Si₇₅Al₂₅ oxynitride with 20% N", "nominal_atomic_percent": {"Al": 9.24, "N": 12.61, "O": 50.42, "Si": 27.73}, "how_its_cells_were_made": "The learned potential PET-MAD-S 1.6 cooled 6 melts of about 100 atoms (starting temperature 3700 to 4400 K) at 81 to 96 K/ps, with its pressure corrected to DFT's, to 45% of their starting temperature, and then to 300 K in a few ps. VASP, in r²SCAN+rVV10 without spin, then relaxed each glass's atoms and volume at 0 K. Springs kept the hot anions from pairing. So fast a quench leaves more disorder than a real glass has, and the composition may really crystallise or unmix.", "cell": "Number 5 of 6. One cell's values scatter about the glass's.", "atoms_in_the_cell": {"Al": 9, "N": 13, "O": 50, "Si": 28}, "structure": {"method": "A learned potential's quench, last relaxed in r²SCAN+rVV10 by our DFT code.", "cubic_cell_side_angstrom": 10.946, "positions_angstrom": {"Al": [[8.42, 6.75, 5.53], [5.33, 6.54, 8.97], [4.85, 9.53, 5.97], [0.46, 8.31, 4.82], [7.33, 3.45, 2.07], [4.76, 5.16, 3.04], [9.3, 7.04, 3.07], [5.18, 3.7, 7.25], [7.83, 9.59, 4.2]], "N": [[3.38, 9.55, 7.14], [9.76, 5.8, 4.55], [10.72, 8.13, 3.07], [5.15, 1.29, 3.45], [1.01, 10.09, 5.23], [6.89, 2.98, 7.59], [5.73, 0.03, 0.83], [0.45, 4.02, 3.91], [8.64, 9.84, 7.74], [4.57, 5.27, 10.03], [1.56, 6.77, 4.88], [6.61, 10.08, 5.5], [2.09, 8.53, 1.39]], "O": [[0.69, 2.99, 8.2], [7.36, 8.68, 0.44], [2.45, 3.72, 10.65], [3.39, 10.47, 2.63], [10.75, 0.52, 8.44], [8.29, 1.25, 9.28], [5.69, 1.86, 9.87], [3.03, 5.47, 2.9], [3.52, 8.11, 3.68], [8.05, 7.85, 4.11], [2.55, 1.93, 3.8], [4.14, 10.64, 9.6], [9.31, 10.49, 4.3], [9.15, 3.45, 5.66], [1.27, 2.42, 1.65], [6.7, 6.42, 10.37], [5.87, 3.8, 3.25], [0.5, 10.6, 2.58], [9.14, 7.05, 10.17], [10.94, 1.58, 4.03], [0.89, 6.89, 10.42], [4.87, 8.55, 1.5], [2.23, 5.18, 8.52], [2.0, 0.91, 7.23], [8.74, 3.88, 2.93], [2.24, 8.94, 9.54], [8.2, 7.21, 7.24], [3.92, 3.27, 8.35], [0.02, 9.17, 0.33], [3.63, 1.57, 0.58], [4.78, 3.21, 5.6], [5.31, 7.87, 6.07], [3.64, 10.9, 5.18], [8.41, 6.56, 1.65], [8.57, 1.08, 6.75], [10.01, 8.12, 5.89], [7.45, 1.73, 2.12], [6.86, 10.05, 2.7], [6.95, 5.74, 5.35], [1.58, 1.35, 10.02], [5.29, 5.59, 7.36], [10.61, 7.98, 8.38], [6.32, 0.33, 7.87], [0.63, 4.89, 6.45], [10.54, 5.3, 8.8], [6.74, 4.0, 0.55], [7.1, 2.18, 4.97], [4.44, 5.91, 4.73], [5.45, 5.91, 1.69], [4.77, 8.15, 8.98]], "Si": [[3.32, 4.33, 9.42], [6.78, 1.69, 8.72], [7.94, 2.6, 6.28], [10.86, 10.9, 4.09], [3.6, 0.7, 3.7], [3.64, 9.3, 8.79], [0.48, 9.11, 1.93], [10.54, 6.76, 9.46], [9.64, 4.09, 4.2], [3.46, 8.9, 2.24], [5.77, 5.25, 0.27], [5.66, 2.62, 4.41], [0.53, 5.42, 4.94], [7.96, 7.16, 0.25], [0.82, 4.59, 7.99], [1.41, 8.38, 10.78], [9.38, 8.32, 7.38], [6.28, 0.7, 2.3], [4.73, 0.77, 10.63], [5.58, 6.34, 5.88], [2.32, 10.57, 6.27], [1.1, 2.54, 3.3], [6.2, 9.42, 1.24], [9.21, 0.42, 8.24], [7.37, 10.6, 6.83], [2.17, 2.25, 0.3], [1.12, 1.48, 8.47], [2.98, 6.6, 4.04]]}}, "density": {"method": "The volume that VASP's r²SCAN+rVV10 gave after the learned potential's quench.", "known_error": "It was 4% from the measured density (root mean square) in 45 oxide glasses and dense films.", "g_per_cm3": 2.55}, "thermal_conductivity": {"method": "Calculated by the harmonic theory of Allen and Feldman, in r²SCAN+rVV10 without spin, by our plane-wave PAW DFT code. That relaxed the cell's atoms again at its volume, to 0.003 eV/Å, and found its force constants by perturbation theory, at 500 eV and Γ. They were interpolated to 4×4×4 wavevectors, with the long-ranged forces of the Born charges. A mode's diffusivity sums its couplings to the others by the heat flux, and we gave that sum's delta function a Gaussian's standard deviation of 1.6 meV, which is four spacings of the lower half of the modes. The modes have Bose–Einstein statistics, and the structure is frozen at every temperature. Anharmonicity, the long free paths of sound waves, any electrons' heat and a film's interfaces are left out.", "known_error": "It usually reads low, and it failed its check on films. For about 55 bulk oxide glasses at room temperature, it gave a median 0.8 of the measured value, and 0.65 to 1.1 for eight in ten. About a quarter of those were measured as diffusivities, which we multiplied by our own heat capacities. For 19 oxide and nitride films the median was 0.8 too, but that range was 0.5 to 1.6, and it predicted the changes between one laboratory's films no better than assuming none. In–Zn and In–Ga–Zn oxides read 0.45 to 0.75, and no oxide of Hf or Zr could be checked. Other temperatures are nearly unchecked, and the cold values can be much lower still, as Si₃N₄'s was at 100 K.", "at_300_k_w_per_m_k": 1.04, "along_x_y_and_z_at_300_k_w_per_m_k": [1.02, 1.05, 1.04], "by_temperature_w_per_m_k": {"100 K": 0.464, "150 K": 0.681, "200 K": 0.836, "250 K": 0.95, "300 K": 1.04, "400 K": 1.15, "500 K": 1.22, "600 K": 1.27}}, "dielectric_response": {"method": "Perturbation theory in r²SCAN+rVV10 by our DFT code, on a shifted 2×2×2 mesh, with the ions' part from the harmonic modes at Γ. One soft mode can dominate that part in a cell.", "known_error": "These weren't themselves checked against measurements. In 356 oxide cells both constants were a median 2% above those of a method in VASP, whose static constant erred by about 25% against measured oxides. That one was 1.6 to 1.8 times too high for five of nine films with much La or Zr, and only 0.4 to 0.6 of the four highest measured constants, those of Nb₂O₅, SrTa₂O₆, LaLuO₃ and a bismuth borate.", "electronic_dielectric_constant": 2.59, "static_dielectric_constant": 5.12, "mean_born_charges_e": {"Al": 2.67, "N": -2.03, "O": -1.73, "Si": 3.18}}, "run_times": ["r²SCAN+rVV10 relaxation, perturbation theory with a field and Allen–Feldman sums in our DFT code (100 atoms): 389 s on 16 vCPUs (AMD EPYC)."]}